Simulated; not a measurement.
{"formula": "Ag4In", "space_group": "Fdd2", "property": "orbital make-up of the electronic states", "method": {"name": "r²SCAN, with Löwdin's projections of the states", "program": "our DFT code", "known_error": "In our tests on 61 crystals, our DFT code and VASP agreed within 0.05 eV on a centre and 1 point on a share nine times in ten, but another choice of orbitals often changes a share by 10 to 60% of itself, and typically moves a centre by 0.1 eV, or by 0.3 for an early metal's d and 0.7 for a metal's p."}, "notes": ["Our DFT code projects the states on free atoms' orbitals, made orthogonal by Löwdin's method, and our own script averages over energy, so counts and shares are approximate.", "A shell's centre is the mean energy of the middle 80% of its filled states, over all its element's atoms, and its marks are the means around their 10% and 90% points. Its count includes its share of the bonds, so a formally empty shell has one too.", "Energies are from the Fermi level, and states are counted down to −12 eV, or −17 for In 5s and In 5p. A shell may have gaps between its marks, so its centre is a mean and needn't be a level. Weight in a distant band can pull a mark far out, and the centre too.", "Densities of states are of both spins, and are converged to about 5%, except beside narrow peaks and in dips. Those at the Fermi level are averaged over about 0.1 eV, so beside a steep edge they take in its tail.", "The rest of the states lies in shells that aren't named, such as most elements' outer s, or in no orbital, as between the atoms. Most metals' empty p shells aren't projected on, so their neighbours' counts and shares take in part of that weight.", "These states are calculated without spin–orbit coupling, which would split In 5p.", "The remaining notes are on the crystal's structure and ground state.", "Another structure of this formula, one from Alexandria in space group I4/m, lies 15 meV per atom below the crystal."], "structure": {"cell": {"a": 9.883, "b": 14.086, "c": 5.241}, "sites": [["Ag", "16b", 0.0257, 0.2035, 0], ["Ag", "16b", 0.0412, 0.0989, 0.5385], ["In", "8a", 0, 0, 0.0643]], "relaxed_in": "r²SCAN", "starting_structure": "a calculated one from the Alexandria database"}, "values": {"filled_shells": {"Ag 4d": {"electrons_per_atom": 9.8, "centre_eV": -4.93, "lower_mark_eV": -6.1, "upper_mark_eV": -3.7}, "In 5s": {"electrons_per_atom": 1.4, "centre_eV": -5.84, "lower_mark_eV": -8.1, "upper_mark_eV": -1.2}, "In 5p": {"electrons_per_atom": 2.7, "centre_eV": -3.09, "lower_mark_eV": -6.2, "upper_mark_eV": -0.4}}, "states_at_the_fermi_level_per_eV_per_atom": 0.25, "mean_states_per_eV_per_atom_in_ranges_from_the_fermi_level": {"−1.5 to 0 eV": 0.3, "−0.3 to 0 eV": 0.27, "0 to 0.3 eV": 0.21, "0 to 1.5 eV": 0.22}, "shares_at_the_fermi_level_percent": {"In 5p": 43, "Ag 4d": 12, "In 5s": 6, "the rest": 38}, "states_at_the_fermi_level_per_eV_per_atom_of_its_element": {"Ag 4d": 0.038, "In 5s": 0.079, "In 5p": 0.53}}, "ground_state": {"method": "r²SCAN", "program": "our DFT code", "energy_above_hull_meV_per_atom": 17, "magnetic_order": "none"}, "notes_on_the_results": {"notes": ["Within 1.5 eV of the Fermi level the density of states, per eV and atom and averaged over about 0.1 eV, is highest (0.34) at −0.65 eV. Within 1.5 eV of the Fermi level it is lowest (0.16) at +0.55 eV."]}, "run_times": {"this_property": ["Our DFT code, r²SCAN single point with density of states (10 atoms, 8×8×8 k-mesh, 15×15×15 k-mesh for the density of states): 3.2 min on 16 vCPUs (Intel Xeon)."]}}